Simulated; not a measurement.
{"series": "dissociative adsorption, as the face changes (reaction: Zn(C₂H₅)₂(g) → ZnC₂H₅* + C₂H₅*; crystal: InN; cover of the other sites: none)", "what_changes": "the face", "about": "These values are gathered from the members' own records, and the series may have further members that aren't given here. A pair of members is compared in the methods that have both. The methods disagree on it if two put it in opposite orders, each by more than any stated margin, and it's otherwise too close to tell if one is within that margin. Signs are counted likewise. A percentage is null where the mean size is within the margin. Agreement between methods doesn't show that they're right.", "quantities": [{"quantity": "the adsorption energy, in eV", "methods_and_checks": ["Plane-wave PAW DFT on slabs in the DFT code, with no zero-point terms. A learned potential proposed the structures, r²SCAN+rVV10 converged them, and any other method is a single point on those. This sort of step missed our check against measurements. Against 3 measured activation energies of hydrides' and HCl's sticking on Si(001) and Ge(001), with zero-point terms added and the lowest of our mechanisms for each, r²SCAN+rVV10 was off by 0.33 eV on average (98% of their mean size), and too low in each. On the same structures the error was 0.26 eV (77%) in HSE06-D3(BJ), 0.21 eV (62%) in rev-vdW-DF2, 0.19 eV (57%) in RPBE. An apparent activation energy of sticking is only a rough measure of the saddle's energy from the gas. RPBE has no dispersion term, so can put a state that dispersion binds, as it does a large adsorbed molecule, far too high. The methods' agreement is therefore also counted without it."], "members": [{"member": "(0001)-2×2 with metal adatoms, at an adatom and the nearest rest atom (bare In and bare In)", "note": "Its own record lists a doubt. One of its states has partly filled levels, and so no true spin state. In its adsorbed state the surface is already a radical, so the gas has begun to react.", "r²SCAN+rVV10": -1.16, "HSE06-D3(BJ)": -1.34, "rev-vdW-DF2": -0.87, "RPBE": 0.19}, {"member": "(10-10), at two bonded surface atoms (bare In and bare N)", "r²SCAN+rVV10": -1.75, "HSE06-D3(BJ)": -1.86, "rev-vdW-DF2": -1.29, "RPBE": -0.28}], "agreement": {"margin": 0.03, "all methods but RPBE": {"on_each_member's_sign": {"agree": 2, "disagree": 0}, "on_each_pair's_order": {"agree": 1, "disagree": 0}}, "all methods": {"on_each_member's_sign": {"agree": 1, "disagree": 1}, "on_each_pair's_order": {"agree": 1, "disagree": 0}}, "HSE06-D3(BJ) against r²SCAN+rVV10": {"on_each_member's_sign": {"agree": 2, "disagree": 0}, "on_each_pair's_order": {"agree": 1, "disagree": 0}, "mean_difference": -0.145, "mean_absolute_difference_as_percent_of_the_mean_size": 10.0, "mean_absolute_difference_in_changes_between_members_as_percent_of_their_mean_size": 11.9}, "rev-vdW-DF2 against r²SCAN+rVV10": {"on_each_member's_sign": {"agree": 2, "disagree": 0}, "on_each_pair's_order": {"agree": 1, "disagree": 0}, "mean_difference": 0.375, "mean_absolute_difference_as_percent_of_the_mean_size": 25.8, "mean_absolute_difference_in_changes_between_members_as_percent_of_their_mean_size": 28.8}, "RPBE against r²SCAN+rVV10": {"on_each_member's_sign": {"agree": 1, "disagree": 1}, "on_each_pair's_order": {"agree": 1, "disagree": 0}, "mean_difference": 1.41, "mean_absolute_difference_as_percent_of_the_mean_size": 96.9, "mean_absolute_difference_in_changes_between_members_as_percent_of_their_mean_size": 20.3}}}, {"quantity": "the reaction energy, in eV", "methods_and_checks": ["Plane-wave PAW DFT on slabs in the DFT code, with no zero-point terms. A learned potential proposed the structures, r²SCAN+rVV10 converged them, and any other method is a single point on those. This sort of step missed our check against measurements. Against 3 measured activation energies of hydrides' and HCl's sticking on Si(001) and Ge(001), with zero-point terms added and the lowest of our mechanisms for each, r²SCAN+rVV10 was off by 0.33 eV on average (98% of their mean size), and too low in each. On the same structures the error was 0.26 eV (77%) in HSE06-D3(BJ), 0.21 eV (62%) in rev-vdW-DF2, 0.19 eV (57%) in RPBE. An apparent activation energy of sticking is only a rough measure of the saddle's energy from the gas. RPBE has no dispersion term, so can put a state that dispersion binds, as it does a large adsorbed molecule, far too high. The methods' agreement is therefore also counted without it."], "members": [{"member": "(0001)-2×2 with metal adatoms, at an adatom and the nearest rest atom (bare In and bare In)", "note": "Its own record lists a doubt. One of its states has partly filled levels, and so no true spin state.", "r²SCAN+rVV10": -1.72, "HSE06-D3(BJ)": -1.87, "rev-vdW-DF2": -1.35, "RPBE": -0.69}, {"member": "(10-10), at two bonded surface atoms (bare In and bare N)", "note": "In RPBE another of its products lies lower.", "r²SCAN+rVV10": -2.8, "HSE06-D3(BJ)": -2.91, "rev-vdW-DF2": -2.41, "RPBE": -1.37}], "agreement": {"margin": 0.03, "all methods but RPBE": {"on_each_member's_sign": {"agree": 2, "disagree": 0}, "on_each_pair's_order": {"agree": 1, "disagree": 0}}, "all methods": {"on_each_member's_sign": {"agree": 2, "disagree": 0}, "on_each_pair's_order": {"agree": 1, "disagree": 0}}, "HSE06-D3(BJ) against r²SCAN+rVV10": {"on_each_member's_sign": {"agree": 2, "disagree": 0}, "on_each_pair's_order": {"agree": 1, "disagree": 0}, "mean_difference": -0.13, "mean_absolute_difference_as_percent_of_the_mean_size": 5.8, "mean_absolute_difference_in_changes_between_members_as_percent_of_their_mean_size": 3.7}, "rev-vdW-DF2 against r²SCAN+rVV10": {"on_each_member's_sign": {"agree": 2, "disagree": 0}, "on_each_pair's_order": {"agree": 1, "disagree": 0}, "mean_difference": 0.38, "mean_absolute_difference_as_percent_of_the_mean_size": 16.8, "mean_absolute_difference_in_changes_between_members_as_percent_of_their_mean_size": 1.9}, "RPBE against r²SCAN+rVV10": {"on_each_member's_sign": {"agree": 2, "disagree": 0}, "on_each_pair's_order": {"agree": 1, "disagree": 0}, "mean_difference": 1.23, "mean_absolute_difference_as_percent_of_the_mean_size": 54.4, "mean_absolute_difference_in_changes_between_members_as_percent_of_their_mean_size": 37.0}}}]}